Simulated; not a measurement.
{"formula": "RbMnGeBr5", "space_group": "C2/c", "property": "effective masses", "method": {"name": "r²SCAN+U+rVV10 without spin–orbit coupling or phonons, as the bare bands' conductivity masses, averaged over each edge's carriers at 300 K", "program": "The DFT code and BoltzTraP2 26.3.1", "known_error": "We have no test on magnets, whose masses depend strongly on the functional and the U."}, "notes": ["A carrier's mass is the harmonic mean over directions.", "The distance to the next band is the least at one k-point, among the states within 0.1 eV of the edge.", "The moments are held in their order, which a real crystal may have lost at 300 K. Another order, even of nearly the same energy, can halve or double a heavy mass.", "These masses can depend strongly on the U, and with the same U two codes differed by a quarter in one of our tests. Real carriers in such a crystal may hop as small polarons, which are left out.", "Coordinates of k are in the reciprocal axes of the conventional cell.", "The remaining notes are on the crystal's structure and ground state.", "In our tests on five chlorides and bromides, the gap in r²SCAN with a U was up to 1.5 eV too narrow.", "r²SCAN+U+rVV10 can choose the wrong magnetic order, or give one to a crystal that really has none."], "structure": {"cell": {"a": 9.261, "b": 12.416, "c": 10.088, "beta": 112.34}, "sites": [["Rb", "4e", 0, 0.3482, 0.25], ["Mn", "4e", 0, 0.686, 0.25], ["Ge", "4a", 0, 0, 0], ["Br", "4e", 0, 0.0771, 0.25], ["Br", "8f", 0.1179, 0.2068, 0.6061], ["Br", "8f", 0.188, 0.4295, 0.9477]], "relaxed_in": "r²SCAN+U+rVV10 (U = 1.7 eV on Mn)", "starting_structure": "a calculated one from the Alexandria database"}, "values": {"electron_mass_mₑ": 1.3, "electron_masses_by_direction_mₑ": {"at 6° from c": 0.68, "at 6° from the normal to the bc plane": 1.9, "along b": 2.9}, "electron_density_of_states_mass_mₑ": 1.5, "effective_density_of_conduction_states_at_300_K_per_cm3": 4.4e+19, "conduction_bottom_at": "Γ", "distance_to_the_next_conduction_band_of_its_spin_eV": 0.11, "hole_mass_mₑ": 0.8, "hole_masses_by_direction_mₑ": {"along c": 0.29, "along b": 4.5, "normal to the bc plane": 8.8}, "hole_density_of_states_mass_mₑ": 1.7, "effective_density_of_valence_states_at_300_K_per_cm3": 5.7e+19, "valence_top_at": "zone-boundary point k = (0, 1, 0)", "distance_to_the_next_valence_band_of_its_spin_eV": 0.67}, "ground_state": {"method": "r²SCAN+U+rVV10", "program": "dft", "energy_above_hull_meV_per_atom": 74, "magnetic_order": "antiferromagnetic"}, "run_times": {"this_property": ["r²SCAN+U+rVV10 single point with band energies, 6 runs (16 atoms, 84 k-points, spin-polarised): from 42 s (bands at 32 k-points) to 3.2 min (bands at 260 k-points) on 16 vCPUs (Intel Xeon), summing to 14 min.", "BoltzTraP2, band interpolation and Boltzmann transport (16 atoms, 8 bands, 653 irreducible k-points): 18 s on 4 vCPUs (Intel Xeon).", "Together these used 3.6 vCPU-hours."]}}